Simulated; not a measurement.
{"material": "amorphous Si₉₄La₆ oxynitride with 83% N", "family": "silicate glasses and oxynitrides", "design": {"base": "Si", "second": "La", "second_percent": 6, "third": null, "third_percent": 0, "fourth": null, "fourth_percent": 0, "nitrogen": 83}, "nominal_atomic_percent": {"La": 2.51, "N": 48.3, "O": 9.89, "Si": 39.29}, "method": "One cell of this glass, which learned potentials quenched from the melt and DFT then relaxed. One cell's values scatter about the glass's. Springs kept the hot anions from pairing. So fast a quench leaves more disorder than a real glass has, and the composition may really crystallise or unmix. VASP then calculated the cells in r²SCAN+rVV10 at one k-point, without spin. A cell counts as relaxed if no force is over 0.15 eV/Å. A learned potential proposes how the ions follow a strain or a field, and directions in which it slides are pinned. That can leave one cell's modulus a fifth too high. The moduli are Voigt's averages, an upper bound. Neighbours are counted within 1.32 times the cation's usual distance to its three nearest anions, and their means are over the cations. The mean bond length averages each kind of bond's median. The formation energy is from the elements' crystals and molecules, whose runs had their own cutoff and k-meshes, with no correction. The electrons' responses are plain r²SCAN's. The spectrum is of independent electrons on a finer mesh, with the empty bands raised by HSE06's shift. Tauc's line is fitted where α is 30,000 to 200,000 per cm, and no gap is given where it ends well below the cells' lowest transitions. The index is at 633 nm, from ε∞ in a finite field, with that spectrum's dispersion.", "check_against_measurements": {"summary": "Against measurements on dense films and bulk glasses of oxides and oxynitrides, this method's mean error, and its root-mean-square error in a change, were: density 1% low and 5% (45 cases); Young's modulus 18% low and 21% (29 cases); index 1% high and 3% (34 cases); dielectric constant κ 3% low and 37% (76 cases); Tauc gap 13% low and 23% (31 cases, and 1 with no value). Over amorphous materials of all sorts, they were 1% high and 2% for 50 bond lengths, and 1% high and 13% for 53 coordination numbers. No formation energy or thermal conductivity was compared.", "properties": {"density": {"bar": "met", "least_change_taken_as_resolved": "12%"}, "Young's modulus": {"bar": "missed, with an error in a change of 21% (23% among films), against a bar of 11% and 64% for predicting no change", "least_change_taken_as_resolved": "26%"}, "refractive index": {"bar": "missed, with an error in a change of 4.1% among films, against a bar of 3.5% and 19% for predicting no change", "least_change_taken_as_resolved": "7%"}, "dielectric constant κ": {"bar": "missed, with an error in a change of 37% (45% among films), against a bar of 15% and 90% for predicting no change", "least_change_taken_as_resolved": "45%"}, "Tauc gap": {"bar": "missed, with an error in a change of 23%, against a bar of 9% and 39% for predicting no change", "least_change_taken_as_resolved": "26%"}, "mean bond length": {"bar": "missed, with an error in a change of 2.7% among films, against a bar of 2% and 22% for predicting no change", "least_change_taken_as_resolved": "4%"}, "mean coordination number": {"bar": "missed, with an error in a change of 13% (15% among films), against a bar of 10% and 69% for predicting no change", "least_change_taken_as_resolved": "17%"}}}, "atoms_in_the_cell": {"La": 2, "N": 50, "O": 10, "Si": 41}, "density_g_per_cm3": 3.269, "youngs_modulus_gpa": 228.905, "mean_coordination": 4.209, "mean_bond_length_angstrom": 1.826, "formation_energy_ev_per_atom": -1.378, "static_dielectric_constant": 9.048, "refractive_index": 2.009, "tauc_gap_ev": 4.466, "bulk_modulus_gpa": 145.413, "shear_modulus_gpa": 92.476, "electronic_dielectric_constant": 3.929, "hse06_gap_between_levels_at_gamma_ev": 3.639, "failures": [], "structure_from_the_learned_potential": {"cubic_cell_side_angstrom": 10.523, "positions_angstrom": {"La": [[4.16, 7.861, 8.99], [7.974, 9.203, 6.974]], "N": [[9.704, 0.181, 6.606], [8.931, 5.172, 9.052], [9.82, 8.05, 8.771], [2.527, 8.225, 1.878], [7.774, 2.816, 0.361], [1.033, 4.714, 3.53], [10.204, 2.241, 0.403], [0.681, 10.475, 9.165], [10.33, 8.71, 0.927], [10.15, 6.942, 3.028], [0.924, 3.931, 8.98], [8.062, 7.351, 0.477], [3.577, 0.063, 8.27], [1.677, 7.514, 4.922], [1.909, 6.218, 7.455], [3.435, 3.629, 7.644], [6.035, 3.628, 9.143], [6.606, 7.13, 5.636], [3.436, 5.291, 4.96], [0.203, 9.581, 4.117], [4.855, 3.309, 1.184], [9.314, 7.766, 5.559], [1.456, 9.062, 7.063], [5.837, 1.045, 0.156], [7.827, 7.876, 3.217], [7.407, 4.689, 6.963], [5.058, 7.519, 0.749], [5.073, 5.931, 7.742], [1.479, 1.514, 7.009], [9.717, 4.514, 1.904], [8.543, 0.118, 9.787], [5.782, 4.395, 3.648], [5.762, 1.494, 3.28], [3.526, 5.015, 9.718], [2.829, 10.305, 4.635], [8.797, 2.726, 8.454], [7.758, 2.527, 5.34], [4.791, 7.247, 3.534], [0.244, 1.513, 4.453], [3.605, 5.558, 2.129], [10.056, 3.765, 6.415], [8.604, 5.261, 4.531], [8.089, 0.068, 4.247], [6.702, 9.656, 1.851], [6.42, 0.447, 7.952], [3.84, 7.95, 6.108], [1.873, 7.838, 9.648], [1.956, 3.715, 1.056], [5.674, 9.584, 4.635], [4.402, 1.428, 6.025]], "O": [[1.024, 6.166, 0.915], [2.355, 1.878, 9.881], [7.376, 7.127, 8.245], [6.374, 9.05, 9.788], [8.449, 2.187, 2.723], [2.027, 3.151, 5.476], [4.201, 10.428, 2.349], [3.411, 3.004, 3.445], [3.046, 10.071, 0.146], [1.701, 0.426, 2.254]], "Si": [[2.707, 6.524, 5.879], [9.888, 5.276, 3.447], [7.119, 9.399, 3.491], [2.458, 4.129, 4.2], [5.014, 3.141, 2.936], [0.924, 4.812, 1.783], [3.978, 7.24, 1.994], [9.679, 0.186, 4.906], [8.116, 6.936, 4.692], [6.082, 2.777, 0.127], [6.569, 6.153, 7.08], [7.622, 4.006, 8.547], [3.534, 4.421, 0.836], [1.304, 7.742, 0.716], [4.871, 0.651, 7.493], [0.084, 7.904, 4.448], [5.174, 7.961, 5.003], [4.701, 4.496, 8.5], [9.958, 9.491, 9.906], [2.299, 4.772, 8.446], [6.546, 8.247, 0.735], [9.963, 3.99, 8.173], [9.043, 3.037, 1.493], [1.173, 2.857, 10.359], [2.431, 8.906, 5.636], [8.365, 3.989, 5.711], [1.048, 7.738, 8.188], [8.626, 6.845, 9.333], [2.798, 9.891, 1.705], [8.891, 1.843, 9.893], [2.984, 2.32, 6.657], [0.653, 0.043, 7.419], [9.111, 7.739, 1.874], [1.341, 0.294, 3.83], [4.539, 0.403, 4.536], [2.394, 0.34, 9.43], [4.608, 5.544, 3.651], [5.642, 0.444, 1.747], [7.536, 1.723, 3.981], [6.782, 0.084, 9.568], [0.496, 2.437, 5.879]]}}, "structure_relaxed_by_dft": {"cubic_cell_side_angstrom": 10.517, "positions_angstrom": {"La": [[4.145, 7.847, 8.991], [7.974, 9.2, 6.987]], "N": [[9.703, 0.167, 6.596], [8.921, 5.169, 9.034], [9.807, 8.04, 8.771], [2.52, 8.224, 1.89], [7.765, 2.809, 0.35], [1.034, 4.699, 3.532], [10.196, 2.242, 0.392], [0.68, 10.477, 9.168], [10.311, 8.7, 0.933], [10.144, 6.937, 3.033], [0.927, 3.924, 8.979], [8.055, 7.341, 0.48], [3.559, 0.062, 8.247], [1.681, 7.506, 4.936], [1.909, 6.218, 7.461], [3.431, 3.635, 7.631], [6.031, 3.626, 9.132], [6.605, 7.137, 5.639], [3.446, 5.28, 4.962], [0.206, 9.573, 4.113], [4.86, 3.317, 1.185], [9.31, 7.761, 5.559], [1.449, 9.056, 7.071], [5.823, 1.042, 0.152], [7.821, 7.868, 3.215], [7.387, 4.686, 6.949], [5.035, 7.521, 0.75], [5.063, 5.938, 7.738], [1.466, 1.52, 6.993], [9.719, 4.509, 1.897], [8.531, 0.108, 9.769], [5.792, 4.389, 3.654], [5.771, 1.499, 3.271], [3.528, 5.01, 9.714], [2.828, 10.288, 4.625], [8.798, 2.723, 8.436], [7.796, 2.508, 5.342], [4.793, 7.24, 3.537], [0.242, 1.514, 4.45], [3.602, 5.554, 2.133], [10.053, 3.785, 6.41], [8.597, 5.254, 4.526], [8.089, 0.075, 4.22], [6.686, 9.641, 1.847], [6.401, 0.42, 7.948], [3.849, 7.951, 6.111], [1.859, 7.842, 9.651], [1.962, 3.703, 1.058], [5.675, 9.585, 4.638], [4.391, 1.434, 6.011]], "O": [[1.038, 6.159, 0.914], [2.368, 1.877, 9.872], [7.362, 7.12, 8.241], [6.369, 9.025, 9.781], [8.441, 2.206, 2.716], [2.023, 3.158, 5.473], [4.194, 10.442, 2.359], [3.417, 2.994, 3.442], [3.052, 10.062, 0.148], [1.697, 0.433, 2.246]], "Si": [[2.72, 6.514, 5.883], [9.883, 5.268, 3.443], [7.113, 9.393, 3.489], [2.463, 4.124, 4.199], [5.022, 3.137, 2.933], [0.935, 4.805, 1.782], [3.967, 7.237, 2.006], [9.669, 0.192, 4.895], [8.115, 6.93, 4.692], [6.074, 2.774, 0.12], [6.559, 6.154, 7.074], [7.613, 3.996, 8.529], [3.534, 4.419, 0.835], [1.295, 7.741, 0.725], [4.857, 0.647, 7.477], [0.093, 7.898, 4.451], [5.176, 7.965, 5.003], [4.696, 4.493, 8.485], [9.951, 9.487, 9.901], [2.296, 4.77, 8.443], [6.533, 8.228, 0.742], [9.965, 3.995, 8.165], [9.035, 3.039, 1.476], [1.178, 2.849, 10.352], [2.428, 8.905, 5.648], [8.362, 3.989, 5.71], [1.04, 7.73, 8.188], [8.616, 6.837, 9.33], [2.797, 9.887, 1.708], [8.89, 1.834, 9.869], [2.976, 2.322, 6.654], [0.652, 0.05, 7.419], [9.103, 7.735, 1.88], [1.339, 0.293, 3.824], [4.534, 0.403, 4.527], [2.397, 0.336, 9.427], [4.617, 5.538, 3.651], [5.64, 0.446, 1.744], [7.539, 1.727, 3.974], [6.766, 0.069, 9.564], [0.487, 2.452, 5.867]]}}, "run_times": ["melt and quench on the learned potential PET-MAD-S 1.6 (with VASP's single points, to correct its pressure), 6 runs (98 to 105 atoms): 3,970 to 7,146 s each on 4 vCPUs (AMD EPYC, Intel Xeon).", "r²SCAN+rVV10 relaxation in VASP, 6 runs (98 to 105 atoms): 188 to 779 s each on 16 vCPUs (AMD EPYC, Intel Xeon).", "r²SCAN response to a field in VASP, 4 runs (98 to 103 atoms): 873 to 1,843 s each on 16 vCPUs (AMD EPYC, Intel Xeon).", "r²SCAN+rVV10 force constants in VASP, 4 runs (98 to 103 atoms): 580 to 674 s each on 16 vCPUs (AMD EPYC, Intel Xeon).", "r²SCAN+rVV10 elastic constants in VASP, 6 runs (98 to 105 atoms): 533 to 1,214 s each on 16 vCPUs (AMD EPYC, Intel Xeon).", "HSE06 levels in VASP, 4 runs (98 to 103 atoms): 143 to 181 s each on 16 vCPUs (AMD EPYC, Intel Xeon).", "r²SCAN optical spectrum in VASP, 4 runs (98 to 103 atoms): 528 to 824 s each on 16 vCPUs (AMD EPYC, Intel Xeon)."]}